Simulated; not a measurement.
{"material": "amorphous Ge₂₉As₂₂Sb₁₉Te₃₀", "nominal_atomic_percent": {"As": 22.0, "Ge": 29.0, "Sb": 19.0, "Te": 30.0}, "how_its_cells_were_made": "A learned potential (a NEP) cooled 6 melts of about 99 atoms (starting temperature 1200 K) at 0.7 K/ps, under 0.3 GPa, and another, PET-MAD, annealed them. VASP, in r²SCAN+rVV10 without spin, then relaxed each glass's atoms and volume at 0 K. The melts were cooled under a load, which was chosen to bring six trial glasses near their measured densities. So fast a quench leaves more disorder than a real glass has, and the composition may really crystallise or unmix.", "cell": "Number 5 of 6. One cell's values scatter about the glass's.", "atoms_in_the_cell": {"As": 22, "Ge": 29, "Sb": 20, "Te": 30}, "structure": {"method": "A learned potential's quench, last relaxed in r²SCAN+rVV10 by our DFT code.", "cubic_cell_side_angstrom": 14.412, "positions_angstrom": {"As": [[5.21, 6.39, 5.56], [6.82, 11.76, 5.42], [4.79, 10.87, 4.31], [1.21, 13.36, 8.25], [5.26, 13.81, 8.63], [8.3, 4.07, 13.87], [3.98, 10.36, 8.1], [9.23, 0.84, 9.05], [9.52, 2.44, 12.35], [1.83, 11.23, 11.69], [13.06, 2.37, 7.76], [12.11, 12.54, 3.21], [7.05, 2.27, 0.65], [11.89, 13.2, 0.88], [7.36, 1.87, 3.08], [13.81, 7.99, 12.14], [7.87, 2.27, 10.52], [2.25, 9.2, 6.73], [6.77, 0.23, 11.85], [6.02, 5.25, 1.85], [7.87, 4.14, 3.94], [14.14, 12.82, 6.31]], "Ge": [[4.12, 10.23, 10.77], [1.11, 12.51, 4.26], [13.24, 2.1, 3.48], [14.01, 3.59, 1.35], [1.15, 5.28, 13.02], [3.41, 12.66, 7.44], [4.3, 1.74, 8.54], [14.01, 10.99, 3.03], [6.91, 8.0, 6.79], [11.49, 1.02, 1.88], [9.47, 12.82, 0.19], [5.14, 7.1, 3.21], [0.71, 11.32, 9.55], [9.42, 0.54, 3.27], [11.94, 6.59, 13.11], [5.79, 3.95, 5.41], [0.96, 8.99, 8.81], [8.4, 0.63, 13.73], [3.5, 12.71, 14.06], [12.78, 10.68, 6.86], [3.68, 0.41, 3.61], [3.45, 12.75, 4.97], [3.74, 2.68, 4.72], [8.73, 13.4, 10.64], [0.39, 3.48, 5.04], [12.19, 4.7, 7.74], [5.82, 11.24, 2.05], [11.42, 3.81, 4.1], [6.46, 10.4, 7.47]], "Sb": [[10.16, 9.92, 11.55], [12.62, 0.63, 5.74], [4.83, 2.02, 13.02], [10.34, 10.63, 3.61], [2.81, 6.57, 6.69], [14.28, 5.49, 9.24], [4.44, 5.72, 14.11], [13.1, 10.35, 13.19], [5.96, 8.09, 13.39], [12.96, 8.05, 9.57], [11.38, 2.23, 9.91], [6.2, 4.38, 12.2], [4.11, 9.75, 0.41], [7.91, 7.02, 0.9], [14.15, 0.54, 13.26], [9.62, 5.55, 8.58], [9.79, 0.2, 5.96], [8.36, 12.58, 2.66], [4.17, 5.92, 9.2], [8.84, 10.15, 14.09]], "Te": [[13.84, 0.91, 10.51], [13.06, 5.58, 5.36], [2.9, 8.08, 2.4], [2.25, 4.32, 3.3], [9.52, 3.29, 5.98], [12.02, 2.54, 14.17], [10.94, 13.0, 11.93], [2.6, 7.88, 10.67], [1.17, 0.25, 2.73], [6.42, 14.23, 6.27], [6.59, 7.35, 9.34], [1.57, 2.64, 14.13], [2.36, 13.82, 11.66], [9.76, 6.92, 11.28], [2.25, 2.32, 6.89], [13.2, 4.56, 11.69], [5.79, 12.14, 12.84], [10.23, 11.49, 6.33], [14.21, 6.17, 0.8], [7.22, 8.71, 3.14], [12.52, 11.56, 9.61], [3.11, 2.61, 10.75], [8.07, 10.93, 9.82], [6.28, 3.4, 7.93], [10.32, 4.92, 2.12], [9.48, 7.4, 6.45], [11.29, 9.18, 0.72], [13.34, 9.07, 4.59], [5.09, 14.03, 1.53], [0.75, 10.47, 0.76]]}}, "density": {"method": "The volume that VASP's r²SCAN+rVV10 gave after the learned potential's quench.", "known_error": "It was about 4% under the measured density in 32 chalcogenide glasses and films.", "g_per_cm3": 5.56}, "thermal_conductivity": {"method": "Calculated by the harmonic theory of Allen and Feldman, in r²SCAN+rVV10 without spin, by our plane-wave PAW DFT code. That relaxed the cell's atoms again at its volume, to 0.003 eV/Å, and found its force constants by perturbation theory, at 300 eV and Γ. They were interpolated to 4×4×4 wavevectors. The long-ranged forces of the Born charges are left out in this cell, where the filled and empty levels at that k-point, which may be a defect's, lie within 0.5 eV, and the levels there are smeared by 0.05 eV. A mode's diffusivity sums its couplings to the others by the heat flux, and we gave that sum's delta function a Gaussian's standard deviation of 0.35 meV, which is four spacings of the lower half of the modes. The modes have Bose–Einstein statistics, and the structure is frozen at every temperature. Anharmonicity, the long free paths of sound waves, any electrons' heat and a film's interfaces are left out.", "known_error": "It usually reads low, and it failed its check on changes. For about 35 chalcogenide glasses and films at room temperature, it gave a median of about 0.75 of the measured value, and 0.6 to 1.15 for eight in ten. Most bulk selenides read about 0.7, as did Ge₂Sb₂Te₅, the best-measured film, while one laboratory's films and two Te-rich glasses mostly read high. It followed the changes among bulk Ge–Ga–Se glasses, but among like tellurides it did worse than assuming none. Other temperatures are unchecked, and many such glasses soften or crystallise below 600 K.", "at_300_k_w_per_m_k": 0.164, "along_x_y_and_z_at_300_k_w_per_m_k": [0.167, 0.161, 0.162], "by_temperature_w_per_m_k": {"100 K": 0.15, "150 K": 0.158, "200 K": 0.161, "250 K": 0.163, "300 K": 0.164, "400 K": 0.164, "500 K": 0.165, "600 K": 0.165}}, "run_times": ["r²SCAN+rVV10 relaxation, perturbation theory and Allen–Feldman sums in our DFT code (101 atoms): 1,119 s on 16 vCPUs (AMD EPYC)."]}